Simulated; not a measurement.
{"formula": "NaLiInBr3", "space_group": "P2_1/m", "property": "relaxed structure and formation energy", "method": {"name": "r²SCAN+rVV10", "program": "dft"}, "notes": ["A learned potential took the relaxation's first steps, and DFT finished it. No distortion of lower symmetry was looked for, except any that an order of spins or orbitals brings, so the crystal may be unstable against one.", "The hull is built from a list of measured and predicted phases of these elements, in the same method. Most of those were relaxed by a learned potential and then loosely by DFT, which in a few left the potential's cell as it was.", "A label such as Br1 counts that element's sites, in the structure's order.", "The formation energy is relative to bcc Na, bcc Li, fcc In and solid Br₂.", "Our list of phases has no other structure of this formula, so none was compared.", "The gap of a halide in r²SCAN+rVV10 is typically 25 to 35% too narrow, by our tests."], "structure": {"cell": {"a": 8.754, "b": 4.322, "c": 9.502, "beta": 104.26}, "sites": [["Na", "2e", 0.1625, 0.25, 0.1403], ["Li", "2e", 0.589, 0.25, 0.6099], ["In", "2e", 0.7031, 0.25, 0.2204], ["Br", "2e", 0.0546, 0.25, 0.8274], ["Br", "2e", 0.3044, 0.25, 0.4618], ["Br", "2e", 0.6112, 0.25, 0.8766]], "relaxed_in": "r²SCAN+rVV10", "before_relaxation": {"source": "a calculated one from the Alexandria database", "space_group": "P2_1/m", "cell": {"a": 9.085, "b": 4.38, "c": 9.793, "beta": 103.95}, "sites": [["Na", "2e", 0.1616, 0.25, 0.1443], ["Li", "2e", 0.5864, 0.25, 0.6064], ["In", "2e", 0.7015, 0.25, 0.2085], ["Br", "2e", 0.0586, 0.25, 0.8336], ["Br", "2e", 0.31, 0.25, 0.4656], ["Br", "2e", 0.6123, 0.25, 0.8682]]}}, "values": {"formation_energy_eV_per_atom": -1.374, "energy_above_hull_meV_per_atom": 51, "cohesive_energy_eV_per_atom": 3.02, "band_gap_eV": 3.34, "gap_is_direct": false, "least_direct_gap_eV": 3.38, "density_g_per_cm3": 3.66, "volume_Å3_per_atom": 29.04, "magnetic_order": "none", "dimensions_of_bonding": 3, "is_polar": false, "nearest_neighbours_Å": {"Li–Br": 2.49, "Na–Br": 2.89, "In–Br": 3.14}, "neighbours": {"Na": "6 Br at 2.89 to 3.00 Å [NaBr₆ octahedron, angles 86 to 94°]", "Li": "4 Br (1 at 2.49, 2 at 2.51 and 1 at 2.54 Å) [LiBr₄ tetrahedron, angles 103 to 119°]", "In": "7 Br at 3.14 to 3.73 Å", "Br1": "3 Na (1 at 2.89 and 2 at 2.94 Å) and 2 In at 3.14 Å", "Br2": "3 Li (2 at 2.51 and 1 at 2.54 Å), 1 Na at 3.00 Å and 2 In at 3.73 Å", "Br3": "1 Li at 2.49 Å, 2 Na at 2.96 Å and 3 In (1 at 3.17 and 2 at 3.44 Å)"}, "shortest_distances_of_other_pairs_Å": {"Li–Li": 3.14, "Na–Li": 3.53, "Li–In": 3.98}, "lowest_mixture_of_other_formulas": [{"formula": "InBr", "space_group": "Cmcm", "share_of_atoms": 0.333, "formation_energy_eV_per_atom": -0.741, "structure_is_from": "the Materials Project"}, {"formula": "LiBr", "space_group": "Fm-3m", "share_of_atoms": 0.333, "formation_energy_eV_per_atom": -1.736, "structure_is_from": "the Materials Project"}, {"formula": "NaBr", "space_group": "Fm-3m", "share_of_atoms": 0.333, "formation_energy_eV_per_atom": -1.8, "structure_is_from": "the Materials Project"}], "energy_above_that_mixture_meV_per_atom": 51}, "notes_on_the_results": {"notes": ["Through its 6 Br, Na shares edges with 4 Na, 2 Li and 4 In, and corners with 1 Li and 6 In. Through its 4 Br, Li shares edges with 2 Na, 2 Li and 3 In, and corners with 1 Na, 2 Li (Li–Br–Li 119°) and 3 In. Through its 7 Br, In shares faces with 2 In, edges with 4 Na, 3 Li and 2 In, and corners with 6 Na and 3 Li.", "No moments survive from a start with parallel spins.", "The band gap is indirect, from a point near k = (0.5, 0.15, −0.49) to the zone-boundary point k = (0.5, 0, −0.5). At their nearest, the two edges' k-points lie 0.22 Å⁻¹ apart. The least direct gap lies at the zone-boundary point k = (0.5, 0, −0.5). Here k is in the reciprocal axes of the conventional cell."], "on_the_method": {"known_error": "On compounds with a large volume per atom in our tests, it missed measured formation enthalpies by 0.06 eV per atom and volumes by 1.7% on average. Its competing phases and elements may have used any of our builds. Put on one zero, their energies agreed within 0.13 meV per atom in nine of ten, but about one magnetic run in fifty ended in another state."}}, "run_times": {"relaxation_and_ground_state": ["The learned potential PET-MAD, first guess at the structure, which DFT may not use (12 atoms): 14 s on 4 vCPUs (Intel Xeon).", "r²SCAN+rVV10 single point (12 atoms, 24 k-points, spin-polarised): 20 s on 4 vCPUs (Intel Xeon).", "r²SCAN+rVV10 relaxation, 2 runs (12 atoms): 11 s (120 k-points, 2 steps) and 12 s (24 k-points, 8 steps) on 16 vCPUs (Intel Xeon).", "r²SCAN+rVV10 single point with band energies, 3 runs (12 atoms, 30 k-points): from 6 s (bands at 46 k-points) to 23 s (bands at 86 k-points) on 16 vCPUs, summing to 36 s.", "Together these used 18 vCPU-minutes."]}}